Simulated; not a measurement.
{"formula": "HfS2", "space_group": "P6_3/mmc", "property": "point defect", "of": {"defect": "P on S's site"}, "method": {"name": "DD-RSH-CAM supercell at one k-point, with the atoms held where r²SCAN+rVV10 left them after a search in PBEsol, and corrected for its size", "program": "VASP 6.6.1, with our DFT code for the band gap and the permittivities, and pydefect 0.10.1 for the correction", "known_error": "Four deep acceptors' levels were 0.4 to 1.2 eV deeper than measured."}, "notes": ["Charges from +3 to −1 were calculated, in a supercell of 54 atoms whose images lie 10.9 Å apart. There, at one mean-value k-point, away from Γ, VASP relaxed 16 defect structures with PBEsol, and then, with r²SCAN+rVV10, the best at each charge that the defect held. A relaxation stops, often at its first step in the second functional, once it is predicted to gain under 4 meV more in the first or 8 meV in the second, and that gain is counted. One that runs out of steps may have up to 50 meV left. The size correction (after Kumagai and Oba) uses a static permittivity of 4 to 32 by axis.", "Each charge's spin was chosen at a k-point that splits degenerate levels, and in PBEsol unless another came close there, so a higher one may be the true one. Only the nearest neighbours are listed, so longer bonds may be left out.", "The remaining notes are on the crystal's structure and ground state.", "The gap in r²SCAN+rVV10 is typically 20 to 30% too narrow, by our tests."], "caution": "Some of these results are doubtful; see the notes after them.", "structure": {"cell": {"a": 3.63, "c": 12.9}, "sites": [["Hf", "2a", 0, 0, 0], ["S", "4f", "1/3", "2/3", 0.1114]], "relaxed_in": "r²SCAN+rVV10", "starting_structure": "a calculated one from the Alexandria database"}, "values": {"host_band_gap_eV": 2.22, "stable_charges": null, "transition_levels": [{"charges": "+3/-1", "above_valence_band_eV": null, "below_conduction_band_eV": null}]}, "ground_state": {"method": "r²SCAN+rVV10", "program": "our DFT code", "energy_above_hull_meV_per_atom": 26, "magnetic_order": "none"}, "notes_on_the_results": {"notes": ["VASP then ran DD-RSH-CAM on six of the defect's structures and on the perfect cell, with the atoms held. Those are the states that were stable in r²SCAN or might become so, and the hybrid hasn't tested any other charge. The valence-band top is the perfect cell's highest level, moved by r²SCAN's step from its k-point to the true top, and the gap of 2.2 eV is DD-RSH-CAM's by our DFT code. These values leave out spin–orbit coupling, which narrows the ground state's gap by 0.03 eV. DD-RSH-CAM's share of exact exchange falls from 100% at short range to 15% at long range, which is the inverse of the crystal's electronic permittivity, and is half way between at 0.4 Å. Where a band edge is made of d levels whose shell isn't full, DD-RSH-CAM's gap can be far too wide: by 1 to 3 eV in the monoxides from MnO to NiO (Liu et al., 2020, J. Phys.: Condens. Matter 32, 015502). In our tests it is 0.7 eV too wide in TiO₂, whose shell is empty, and in LiCoO₂, whose cobalt has no moment, it is 6.5 eV where HSE06 gives 4.2.", "The study in r²SCAN has these doubts. The closed shell at a charge of +1 came out unstable beside a stable open one, from whose structure it wasn't started. So a lower form or spin of it may have been missed, and its energy and levels aren't settled. That charge may be the lowest in mid-gap, so the energy there isn't settled. The hybrid ran only on its structures, so a level beside a charge of +1 isn't settled here either.", "As the Fermi level rises through the gap, the defect's charge seems to go from +3 to −1. (+3/−1) isn't settled, and came out 1.00 eV above the valence-band top and 1.22 eV below the conduction-band bottom. It takes more than one electron at once (negative U), and there the charge +2 lies 0.13 eV higher, +1 lies 0.16 eV higher and 0 lies 0.02 eV higher.", "Counting from the valence-band top, the study from r²SCAN+rVV10's energies, in HSE06's gap of 1.9 eV, has (+3/0) at 0.74 eV; (0/−1) at 0.75 eV. That puts (+3/0) 1.14 eV and (0/−1) 1.13 eV below HSE06's conduction-band bottom. Not all of that study's levels are settled.", "At a charge of −1, it has 3 Hf at 2.51 Å, where S had 3 Hf at 2.54 Å. At a charge of +3, with two unpaired electrons and 60% of the atoms' spin on one P, it has 1 S at 2.03 Å, where S had 3 Hf at 2.54 Å (of which 3 Hf are now 3.21 to 3.28 Å away), and lies 0.9 Å off the site.", "In r²SCAN another spin lay about as low at a charge of +3. The hybrid wasn't run with that spin, so such a charge may be more stable than it seems here.", "The remaining notes are on the crystal's structure and ground state.", "The crystal lies 26 meV per atom above another structure of this formula, in space group P-3m1."]}, "run_times": {"this_property": ["Our DFT code, r²SCAN DFPT permittivity and Born charges with their ground state (6 atoms, 192 k-points, 576-point k-mesh for the density and further k-points of its own for the field's response): 57 s on 4 vCPUs (AMD EPYC).", "Our DFT code, RPA@r²SCAN dielectric matrix at one q-point with its ground state (6 atoms, 9 k-points, 1,322 empty bands, 150 eV screening cutoff): 16 s on 16 vCPUs (AMD EPYC).", "Our DFT code, DD-RSH-CAM single point (6 atoms, 192 k-points): 37 s on 16 vCPUs (AMD EPYC).", "Our DFT code, DD-RSH-CAM's screened stand-in single point with band energies (6 atoms, 192 k-points, bands at 1 k-point): 50 s on 16 vCPUs (AMD EPYC).", "Our DFT code, r²SCAN single point, 2 runs (6 atoms): 3 s (98 k-points) and 3 s (300 k-points) on 4 vCPUs (AMD EPYC).", "Our DFT code, r²SCAN single point with band energies, 3 runs (6 atoms): from 4 s (98 k-points, bands at 35 k-points) to 8 s (192 k-points, bands at 4 k-points) on 4 vCPUs (AMD EPYC), summing to 17 s.", "Our DFT code, HSE06 single point with band energies (6 atoms, 192 k-points, bands at 1 k-point): 39 s on 16 vCPUs (AMD EPYC).", "Our DFT code, r²SCAN DFPT Γ-point phonons, permittivity and Born charges with their ground state (6 atoms, 192 k-points, 576-point k-mesh for the density and further k-points of its own for the field's response): 39 s on 16 vCPUs (AMD EPYC).", "pydefect, finite-size charge corrections, 29 runs: 2 to 4 s each on 4 vCPUs, summing to 70 s.", "Its runs, timed or not, include those on the perfect crystal, and the semilocal search for the defect's structures."]}}